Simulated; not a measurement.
{"formula": "MgWO4", "space_group": "Pbcn", "property": "dielectric response", "method": {"name": "r²SCAN perturbation theory, at 0 K", "program": "dft", "known_error": "In our tests against measurements, in r²SCAN, electronic permittivities under 5, in transition metals' compounds, were typically 10% off (4 crystals), and static ones under 20 were 4% off (85, mostly measured at room temperature)."}, "notes": ["The indices and the reflectance, at normal incidence, hold well below the gap and above the vibrations, and the polarisability is by Clausius and Mossotti's relation. A single permittivity is a mean over directions, and the single index and the reflectance follow from the mean electronic permittivity. The principal indices are listed lowest first, and the birefringence is their spread.", "Tensors have x along a and y in the plane of a and b, and a Born tensor is that of the atom at its site's listed position, with a row for each direction of the field. An element's sites are numbered in the structure's order.", "The listed frequencies are harmonic, at Γ and transverse, with each degenerate set given once. Stability away from Γ wasn't calculated.", "The values leave out spin–orbit coupling.", "The remaining notes are on the crystal's structure and ground state.", "In a wide-gap oxide of Ti, V, Nb, Ta, Mo or W, the gap in r²SCAN is typically 0 to 15% below the measured edge of absorption, by our tests."], "caution": "Some of these results are doubtful; see the notes after them.", "structure": {"cell": {"a": 4.691, "b": 5.733, "c": 9.952}, "sites": [["Mg", "4a", 0, 0, 0], ["W", "4c", 0, 0.3546, 0.25], ["O", "8d", 0.1941, 0.2765, 0.0953], ["O", "8d", 0.2425, 0.0484, 0.3258]], "relaxed_in": "r²SCAN", "starting_structure": "a calculated one from the Alexandria database"}, "values": {"static_permittivity": 14.2, "electronic_permittivity": 4.16, "ionic_permittivity": 10.1, "refractive_index": 2.04, "principal_refractive_indices": [1.971, 2.043, 2.106], "birefringence": 0.135, "reflectance_below_the_gap": 0.117, "electronic_polarisability_Å3_per_formula_unit": 8.2, "static_permittivity_tensor": [[18.9, 0, 0], [0, 12.4, 0], [0, 0, 11.4]], "electronic_permittivity_tensor": [[4.43, 0, 0], [0, 4.17, 0], [0, 0, 3.88]], "born_charges_e": [{"site": "Mg", "mean": 2.48, "tensor": [[2.32, -0.76, -0.25], [0.32, 2.03, -0.2], [0.59, 0.14, 3.08]]}, {"site": "W", "mean": 6.01, "tensor": [[6.96, 0, 1.14], [0, 6.38, 0], [-0.65, 0, 4.69]]}, {"site": "O1", "mean": -1.99, "tensor": [[-1.78, 0.1, 0.71], [0.06, -1.57, -0.28], [0.89, -0.42, -2.63]]}, {"site": "O2", "mean": -2.25, "tensor": [[-2.86, 1.67, 0.65], [1.63, -2.64, -0.44], [0.41, -0.21, -1.26]]}], "infrared_active_frequencies_cm-1": [121, 128, 181, 193, 202, 214, 232, 264, 274, 276, 279, 297, 307, 328, 340, 359, 368, 405, 413, 434, 448, 494, 510, 688, 701, 718, 751, 800, 846], "permittivity_that_each_adds": [0.27, 0.03, 0.35, 0.18, 0.17, 0.34, 3.06, 0.67, 0.0, 0.07, 0.39, 0.08, 0.61, 0.6, 0.49, 0.09, 0.08, 0.13, 0.26, 0.32, 0.16, 0.1, 0.1, 0.47, 0.22, 0.41, 0.4, 0.02, 0.01], "other_optical_frequencies_cm-1": [79, 87, 137, 155, 158, 162, 187, 193, 202, 204, 231, 282, 301, 303, 312, 318, 324, 348, 374, 379, 380, 395, 397, 407, 428, 449, 461, 484, 494, 497, 639, 719, 723, 735, 746, 776, 836, 850, 945, 945], "highest_polar_longitudinal_frequency_cm-1": 894}, "measured": ["Measured on MgWO4 (wolframite, P2/c): highest zone-centre phonon 916.8 cm⁻¹ (298 K, highest Raman-active mode, Ag; infrared modes not listed, Raman spectroscopy).", "Measured on MgWO4 (wolframite, P2/c): highest zone-centre phonon 916.8 cm⁻¹ (single crystal, Raman scattering).", "Measured on MgWO4 (P2/c): refractive index 1.988 (at 633 nm, least principal value, prism coupler).", "Measured on MgWO4 (P2/c): refractive index 2.016 (at 1064 nm, middle principal value, prisms).", "Measured on MgWO4 (P2/c): refractive index 2.2027 (at 633 nm, greatest principal value, prism coupler).", "Measured on MgWO4 (P2/c): static permittivity 18 (298 K, eps22 component, 5-500 kHz).", "Measured on MgWO4 (P2/c): static permittivity 18 (298 K, component eps11, 5-500 kHz).", "Measured on MgWO4 (P2/c): static permittivity 18 (298 K, eps11 component, 5-500 kHz)."], "ground_state": {"method": "r²SCAN", "program": "dft", "energy_above_hull_meV_per_atom": 49, "magnetic_order": "none"}, "notes_on_the_results": {"notes": ["The k-mesh may be coarse for the vibrations. It wasn't refined further, since a small error in their forces would change the static permittivity by under 4%.", "Of the 10.1 that the ions add to the mean permittivity, 3.06 comes from the vibration at 232 cm⁻¹ (kinetic energy 53% Mg and 46% O). The lowest vibration that adds 0.1 or more is at 121 cm⁻¹ (73% W, 14% O and 13% Mg), and adds 0.27. The polar vibrations' mean frequency, weighted by what each adds and taken over inverse squares, is 261 cm⁻¹.", "The lowest optical vibration's kinetic energy is 83% W and 17% O, and the highest one's 99% O.", "The structure's symmetry forbids piezoelectricity.", "The remaining notes are on the crystal's structure and ground state.", "The crystal lies 49 meV per atom above another structure of this formula, a measured one (COD 9013903) in space group P2/c."]}, "run_times": {"this_property": ["r²SCAN DFPT Γ-point phonons, permittivity and Born charges with their ground state (24 atoms, 36 k-points, further k-points of its own for the field's response): 88 s on 16 vCPUs (Intel Xeon)."]}}